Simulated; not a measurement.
{"formula": "SrZrF6", "space_group": "Cmme", "property": "point defect", "of": {"defect": "interstitial H"}, "method": {"name": "r²SCAN supercell at one k-point, searched from several starting structures in PBEsol, relaxed in VASP, given its energies by single points in our DFT code, corrected for its size, and set against HSE06's band edges", "program": "VASP 6.6.1 for the supercells' structures, with our DFT code for their energies, our DFT code for the band edges and the permittivity, and pydefect 0.10.1 for the correction", "known_error": "Hydrogen's levels were 0.07 eV from measured ones on average in eight semiconductors, though in wide gaps it came out deep where a shallow state is also seen; formation energies were 0.5 eV off for Schottky and Frenkel pairs, nearly all in halides, and a like calculation of neutral oxygen vacancies was 0.8 eV off. All those tests but the oxygen vacancies' had VASP's energies for the supercells, and not our DFT code's. The cells weren't relaxed again in our DFT code, which would usually change the energies only slightly."}, "notes": ["Charges from +1 to −1 were calculated, in a supercell of 96 atoms whose images lie 10.7 Å apart. There, at one mean-value k-point, away from Γ, VASP relaxed twelve defect structures with PBEsol, and then, with r²SCAN, the best at each charge that the defect held. A relaxation stops, often at its first step in the second functional, once it is predicted to gain under 4 meV more in the first or 8 meV in the second, and that gain is counted. One that runs out of steps may have up to 50 meV left. The size correction (after Kumagai and Oba) uses a static permittivity of 8.4 to 14.4 by axis.", "Only its likeliest places were calculated, so a lower one may have been missed. Only the nearest neighbours are listed, so longer bonds may be left out. HSE06 often makes so wide a gap too narrow, by a few tenths of an eV or, in the widest, by over 2 eV, so levels may lie further from one edge or both than is given, and one just inside the true gap may be missed. The edges' error also passes into the formation energies of charged states, and of those with a shallow or localised carrier.", "The remaining notes are on the crystal's structure and ground state.", "The gap of a halide in r²SCAN is typically 25 to 35% too narrow, by our tests."], "structure": {"cell": {"a": 7.55, "b": 10.946, "c": 5.332}, "sites": [["Sr", "4g", 0, 0.25, 0.4531], ["Zr", "4a", 0.25, 0, 0], ["F", "8m", 0, 0.0764, 0.1543], ["F", "16o", 0.1888, 0.1281, 0.7385]], "relaxed_in": "r²SCAN", "starting_structure": "a calculated one from the Materials Project"}, "values": {"host_band_gap_eV": 8.72, "stable_charges": [1, -1], "transition_levels": [{"charges": "+1/-1", "above_valence_band_eV": 6.18, "below_conduction_band_eV": 2.54}], "formation_energy_with_fermi_level_at_valence_band_top_eV": {"+1": -3.63, "0": 3.31, "-1": 8.72}, "formation_energy_with_fermi_level_in_mid_gap_eV": 0.73, "growth_for_these_energies": {"favours_the_defect": "most", "chemical_potentials_from_elements_at_0_K_eV": {"H": -0.71}, "in_equilibrium_with": ["H₂ gas at 1000 K and 1 bar"]}}, "ground_state": {"method": "r²SCAN", "program": "our DFT code", "energy_above_hull_meV_per_atom": 0, "magnetic_order": "none"}, "notes_on_the_results": {"notes": ["Aligned by the mean electrostatic potential, HSE06's valence-band top lies 1.05 eV below r²SCAN's, and its conduction-band bottom 0.50 eV above r²SCAN's, whose gap is 7.17 eV with the supercell's settings. Unless it is said below, a deep level stays put while those edges move, so its depth changes by that edge's shift.", "The formation energies and levels are from single points in our DFT code with r²SCAN, at the same k-point, on the structures that VASP relaxed: the perfect cell's and the defect's at charges of +1, 0 and −1. The elements' energies are our DFT code's too, as the chemical potentials are. The structures, the spins and the orbitals that decide which states count are VASP's. So are r²SCAN's own gap and band edges above.", "The level (+1/−1) takes more than one electron at once (negative U), and there the charge 0 lies 0.76 eV higher.", "At a charge of +1, it has 2 F at 1.12 to 1.17 Å, and 2 F atoms have moved 0.7 to 0.8 Å towards it. At a charge of −1, it has 1 Zr at 1.87 Å and 2 F at 2.24 to 2.27 Å, and one F atom has moved 1.0 Å away from it.", "H₂ is taken as no richer than at 1000 K and 1 bar, and all else is at 0 K. Steam and hydrogen's other gaseous compounds are counted only as solids at 0 K, so in a crystal that hydrogen reduces easily the true formation energy is higher. With the Fermi level less than 3.63 eV above the valence-band top its energy is below zero, so it would form until it had pushed the Fermi level back."]}, "run_times": {"this_property": ["Our DFT code, r²SCAN single point (16 atoms, 54 k-points): 13 s on 4 vCPUs (Intel Xeon).", "Our DFT code, HSE06 single point with band energies (16 atoms, 36 k-points, bands at 1 k-point): 53 s on 16 vCPUs (Intel Xeon).", "Our DFT code, r²SCAN single point with band energies (16 atoms, 90 k-points, bands at 4 k-points): 15 s on 4 vCPUs (Intel Xeon).", "Our DFT code, r²SCAN DFPT Γ-point phonons, permittivity and Born charges with their ground state (16 atoms, 54 k-points, further k-points of its own for the field's response): 24 s on 16 vCPUs (AMD EPYC).", "pydefect, finite-size charge corrections, 12 runs: 2 to 3 s each on 4 vCPUs, summing to 27 s.", "Our DFT code, r²SCAN single point, 4 runs (1 k-point): from 31 s (97 atoms, charged cell) to 59 s (96 atoms) on 4 vCPUs (Intel Xeon), summing to 3.0 min.", "Its runs, timed or not, include those on the perfect crystal, and any on an element, but not those behind its hull of competing phases."]}}